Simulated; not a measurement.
{"series": "The ions of MO(OH)3, in the gas", "what_changes": "the central atom, M", "about": "These values are gathered from the members' own records, and the series may have further members that aren't given here. A pair of members is compared in the methods that have both. The methods disagree on it if two put it in opposite orders, each by more than any stated margin, and it's otherwise too close to tell if one is within that margin. Signs are counted likewise. A percentage is null where the mean size is within the margin. Agreement between methods doesn't show that they're right.", "quantities": [{"quantity": "the vertical ionisation energy, in eV", "methods_and_checks": ["Single points in PySCF, in a triple-zeta basis with diffuse functions (quadruple zeta for CCSD(T)), on ωB97X-D3(BJ) structures, with a shared spin–orbit shift and, unless the value is vertical, zero-point energy. A member may never have been made. The check that follows covers only the members that are marked as within it. On 24 measured vertical ionisation energies of transition metals' compounds (d⁰ and d¹⁰ halides and oxides, metallocenes and two carbonyls), ωB97M-V is off by a mean of 0.22 eV (2.3%), which passes the limit of 5% that was set beforehand, as do its trends."], "members": [{"member": "VO(OH)3", "note": "In the reference determinant of CCSD(T), VO(OH)3⁺ at the neutral's structure is a mixture of spins (⟨S²⟩ is 0.92, against 0.75 for a pure doublet), which makes CCSD(T) and B2GP-PLYP-D3(BJ) less sure.", "ωB97M-V": 11.55, "PBE0-D3(BJ)": 11.22, "r²SCAN-D4": 10.96, "B2GP-PLYP-D3(BJ)": 11.62, "CCSD(T)": 11.48}, {"member": "NbO(OH)3", "ωB97M-V": 11.8, "PBE0-D3(BJ)": 11.35, "r²SCAN-D4": 11.0, "B2GP-PLYP-D3(BJ)": 11.64, "CCSD(T)": 11.78}, {"member": "TaO(OH)3", "note": "In r²SCAN-D4, TaO(OH)3⁺ at the neutral's structure slid away from the electronic state that it started in.", "ωB97M-V": 11.55, "PBE0-D3(BJ)": 11.41, "r²SCAN-D4": 11.05, "B2GP-PLYP-D3(BJ)": 11.8, "CCSD(T)": 11.83}], "agreement": {"margin": 0.05, "all methods": {"on_each_member's_sign": {"agree": 3, "disagree": 0}, "on_each_pair's_order": {"agree": 0, "disagree": 1, "too_close_to_tell": 2}}, "PBE0-D3(BJ) against ωB97M-V": {"on_each_member's_sign": {"agree": 3, "disagree": 0}, "on_each_pair's_order": {"agree": 1, "disagree": 1, "too_close_to_tell": 1}, "mean_difference": -0.307, "mean_absolute_difference_as_percent_of_the_mean_size": 2.6, "mean_absolute_difference_in_changes_between_members_as_percent_of_their_mean_size": 124.0}, "r²SCAN-D4 against ωB97M-V": {"on_each_member's_sign": {"agree": 3, "disagree": 0}, "on_each_pair's_order": {"agree": 0, "disagree": 0, "too_close_to_tell": 3}, "mean_difference": -0.63, "mean_absolute_difference_as_percent_of_the_mean_size": 5.4, "mean_absolute_difference_in_changes_between_members_as_percent_of_their_mean_size": 120.0}, "B2GP-PLYP-D3(BJ) against ωB97M-V": {"on_each_member's_sign": {"agree": 3, "disagree": 0}, "on_each_pair's_order": {"agree": 0, "disagree": 1, "too_close_to_tell": 2}, "mean_difference": 0.0533, "mean_absolute_difference_as_percent_of_the_mean_size": 1.4, "mean_absolute_difference_in_changes_between_members_as_percent_of_their_mean_size": 164.0}, "CCSD(T) against ωB97M-V": {"on_each_member's_sign": {"agree": 3, "disagree": 0}, "on_each_pair's_order": {"agree": 1, "disagree": 0, "too_close_to_tell": 2}, "mean_difference": 0.0633, "mean_absolute_difference_as_percent_of_the_mean_size": 1.1, "mean_absolute_difference_in_changes_between_members_as_percent_of_their_mean_size": 140.0}}}, {"quantity": "the adiabatic ionisation energy, in eV", "methods_and_checks": ["Single points in PySCF, in a triple-zeta basis with diffuse functions (quadruple zeta for CCSD(T)), on ωB97X-D3(BJ) structures, with a shared spin–orbit shift and, unless the value is vertical, zero-point energy. A member may never have been made. Each ion has the lowest form that any start reached. Other isomers weren't searched for, and may lie lower. The check that follows covers only the members that are marked as within it. On 23 measured adiabatic ionisation energies of transition metals' compounds (small oxides, carbonyls, Cp compounds and three monofluorides), ωB97M-V is off by a mean of 0.22 eV (2.9%), which passes the limit of 5% that was set beforehand, as do its trends."], "members": [{"member": "VO(OH)3", "ωB97M-V": 11.05, "PBE0-D3(BJ)": 10.96, "r²SCAN-D4": 10.91, "B2GP-PLYP-D3(BJ)": 11.13, "CCSD(T)": 11.08}, {"member": "NbO(OH)3", "ωB97M-V": 10.3, "PBE0-D3(BJ)": 10.19, "r²SCAN-D4": 10.16, "B2GP-PLYP-D3(BJ)": 10.54, "CCSD(T)": 10.58}, {"member": "TaO(OH)3", "ωB97M-V": 10.04, "PBE0-D3(BJ)": 9.96, "r²SCAN-D4": 9.96, "B2GP-PLYP-D3(BJ)": 10.25, "CCSD(T)": 10.3}], "agreement": {"margin": 0.05, "all methods": {"on_each_member's_sign": {"agree": 3, "disagree": 0}, "on_each_pair's_order": {"agree": 3, "disagree": 0}}, "PBE0-D3(BJ) against ωB97M-V": {"on_each_member's_sign": {"agree": 3, "disagree": 0}, "on_each_pair's_order": {"agree": 3, "disagree": 0}, "mean_difference": -0.0933, "mean_absolute_difference_as_percent_of_the_mean_size": 0.9, "mean_absolute_difference_in_changes_between_members_as_percent_of_their_mean_size": 3.0}, "r²SCAN-D4 against ωB97M-V": {"on_each_member's_sign": {"agree": 3, "disagree": 0}, "on_each_pair's_order": {"agree": 3, "disagree": 0}, "mean_difference": -0.12, "mean_absolute_difference_as_percent_of_the_mean_size": 1.1, "mean_absolute_difference_in_changes_between_members_as_percent_of_their_mean_size": 5.9}, "B2GP-PLYP-D3(BJ) against ωB97M-V": {"on_each_member's_sign": {"agree": 3, "disagree": 0}, "on_each_pair's_order": {"agree": 3, "disagree": 0}, "mean_difference": 0.177, "mean_absolute_difference_as_percent_of_the_mean_size": 1.7, "mean_absolute_difference_in_changes_between_members_as_percent_of_their_mean_size": 15.8}, "CCSD(T) against ωB97M-V": {"on_each_member's_sign": {"agree": 3, "disagree": 0}, "on_each_pair's_order": {"agree": 3, "disagree": 0}, "mean_difference": 0.19, "mean_absolute_difference_as_percent_of_the_mean_size": 1.8, "mean_absolute_difference_in_changes_between_members_as_percent_of_their_mean_size": 24.8}}}, {"quantity": "the adiabatic electron affinity, in eV", "methods_and_checks": ["Single points in PySCF, in a triple-zeta basis with diffuse functions (quadruple zeta for CCSD(T)), on ωB97X-D3(BJ) structures, with a shared spin–orbit shift and, unless the value is vertical, zero-point energy. A member may never have been made. Each ion has the lowest form that any start reached. Other isomers weren't searched for, and may lie lower. The check that follows covers only the members that are marked as within it. On 36 measured adiabatic electron affinities of transition metals' compounds (mostly oxides and carbonyls, with only two halides), ωB97M-V is off by a mean of 0.20 eV (9.8%), which passes the limit of 12% that was set beforehand, as do its trends."], "members": [{"member": "VO(OH)3", "note": "ωB97M-V is 0.37 eV from CCSD(T) for this value, so the main value is unsure. CCSD(T) is unsure, since its triples move it by 0.69 eV for this value.", "ωB97M-V": 1.69, "PBE0-D3(BJ)": 1.49, "r²SCAN-D4": 1.08, "B2GP-PLYP-D3(BJ)": 1.04, "CCSD(T)": 1.32}, {"member": "NbO(OH)3", "ωB97M-V": 0.23, "PBE0-D3(BJ)": 0.15, "r²SCAN-D4": 0.12, "B2GP-PLYP-D3(BJ)": 0.07, "CCSD(T)": 0.18}, {"member": "TaO(OH)3", "note": "In ωB97M-V the anion lies above the neutral and a free electron, so it's at best metastable.", "ωB97M-V": -0.23, "PBE0-D3(BJ)": -0.25, "r²SCAN-D4": -0.23, "B2GP-PLYP-D3(BJ)": -0.32, "CCSD(T)": -0.21}], "agreement": {"margin": 0.05, "all methods": {"on_each_member's_sign": {"agree": 3, "disagree": 0}, "on_each_pair's_order": {"agree": 3, "disagree": 0}}, "PBE0-D3(BJ) against ωB97M-V": {"on_each_member's_sign": {"agree": 3, "disagree": 0}, "on_each_pair's_order": {"agree": 3, "disagree": 0}, "mean_difference": -0.1, "mean_absolute_difference_as_percent_of_the_mean_size": 14.0, "mean_absolute_difference_in_changes_between_members_as_percent_of_their_mean_size": 9.4}, "r²SCAN-D4 against ωB97M-V": {"on_each_member's_sign": {"agree": 3, "disagree": 0}, "on_each_pair's_order": {"agree": 3, "disagree": 0}, "mean_difference": -0.24, "mean_absolute_difference_as_percent_of_the_mean_size": 33.5, "mean_absolute_difference_in_changes_between_members_as_percent_of_their_mean_size": 31.8}, "B2GP-PLYP-D3(BJ) against ωB97M-V": {"on_each_member's_sign": {"agree": 3, "disagree": 0}, "on_each_pair's_order": {"agree": 3, "disagree": 0}, "mean_difference": -0.3, "mean_absolute_difference_as_percent_of_the_mean_size": 41.9, "mean_absolute_difference_in_changes_between_members_as_percent_of_their_mean_size": 29.2}, "CCSD(T) against ωB97M-V": {"on_each_member's_sign": {"agree": 3, "disagree": 0}, "on_each_pair's_order": {"agree": 3, "disagree": 0}, "mean_difference": -0.133, "mean_absolute_difference_as_percent_of_the_mean_size": 20.5, "mean_absolute_difference_in_changes_between_members_as_percent_of_their_mean_size": 20.3}}}, {"quantity": "the peak of the total cross section for ionisation by electrons, in Å²", "methods_and_checks": ["The binary-encounter-Bethe (BEB) model, on PySCF's Hartree–Fock orbitals with its threshold moved to DFT's ionisation energy, or on G₀W₀'s levels from ωB97X-D3(BJ). Both have core potentials beyond Ne. On 1 measured peak cross section of a transition metal's compound, BEB on Hartree–Fock's levels is off by 0.30 Å² (2.0%), but that is too few to judge."], "members": [{"member": "VO(OH)3", "BEB on Hartree–Fock's levels": 9.18, "BEB on G₀W₀'s levels": 11.1}, {"member": "NbO(OH)3", "BEB on Hartree–Fock's levels": 10.5, "BEB on G₀W₀'s levels": 12.1}, {"member": "TaO(OH)3", "BEB on Hartree–Fock's levels": 10.3, "BEB on G₀W₀'s levels": 12.0}], "agreement": {"BEB on G₀W₀'s levels against BEB on Hartree–Fock's levels": {"on_each_member's_sign": {"agree": 3, "disagree": 0}, "on_each_pair's_order": {"agree": 3, "disagree": 0}, "mean_difference": 1.74, "mean_absolute_difference_as_percent_of_the_mean_size": 17.4, "mean_absolute_difference_in_changes_between_members_as_percent_of_their_mean_size": 24.2}}}, {"quantity": "the mean static electronic polarisability, in Å³", "methods_and_checks": ["ωB97M-V without its VV10 term, in PySCF, with all electrons in x2c-TZVPPall and diffuse functions. The polarisability is the electronic part alone, from the dipole in small static fields. The check that follows covers only the members that are marked as within it. On 16 measured polarisabilities (of hydrides, halides, three metallocenes and OsO4), ωB97M-V is off by a mean of 0.31 Å³ (3.6%), which passes the limit of 6% that was set beforehand, as do its trends."], "members": [{"member": "VO(OH)3", "ωB97M-V": 7.58}, {"member": "NbO(OH)3", "ωB97M-V": 8.06}, {"member": "TaO(OH)3", "ωB97M-V": 7.92}]}]}